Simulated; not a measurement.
{"formula": "Bi2Se3", "space_group": "R-3m", "property": "point defect", "of": {"defect": "Br on Se's site", "site": ["Se", "6c", 0, 0, 0.2145]}, "method": {"name": "HSE06 supercell at one k-point, with the atoms relaxed from where r²SCAN+rVV10 left them after a search in PBEsol, and corrected for its size, with r²SCAN+rVV10's changes of energy in a larger supercell of 95 atoms", "program": "VASP 6.6.1, with our DFT code for the band gap and the permittivities, our DFT code for the step to the valence-band top and the gap's change on relaxing, and pydefect 0.10.1 for the correction", "known_error": "Twenty donors' levels were 0.13 eV from measured ones on average, but the eight deeper than 0.1 eV were 0.3 off and the worst 1.2; those tests had no larger supercell and no relaxation in the hybrid. Any check of this hybrid's levels against measurement, here or in the notes, used r²SCAN's step from the supercell's highest filled level to the valence-band top. None was repeated with the hybrid's own step, which is used here. That step is calculated in our DFT code, and is taken to be the same in VASP."}, "notes": ["Only the nearest neighbours are listed, so longer bonds may be left out. An element's sites are numbered in the order in which the structure lists them.", "A shallow level's depth isn't the hybrid's own, since the model takes its mass and permittivity from the study in r²SCAN.", "The remaining notes are on the crystal's structure and ground state.", "Without spin–orbit coupling, the gap in r²SCAN+rVV10 of a compound of Pb, Bi or Po can be far wider than the real one, as it is in PbTe and Bi₂Te₃.", "With spin–orbit coupling a gap in r²SCAN+rVV10 is usually too narrow, so it needn't be nearer the real one than the gap without."], "caution": "Some of these results are doubtful; see the notes after them.", "values": {"host_band_gap_eV": 0.86, "stable_charges": [1, 0], "further_charges_may_be_stable": true, "transition_levels": [{"charges": "+1/0", "above_valence_band_eV": 0.86, "below_conduction_band_eV": 0.0, "kind": "shallow donor"}]}, "structure": {"cell": {"a": 4.144, "c": 29.345}, "sites": [["Bi", "6c", 0, 0, 0.3992], ["Se", "3a", 0, 0, 0], ["Se", "6c", 0, 0, 0.2145]], "relaxed_in": "r²SCAN+rVV10", "starting_structure": "a measured one from the Crystallography Open Database"}, "ground_state": {"method": "r²SCAN+rVV10", "program": "our DFT code", "energy_above_hull_meV_per_atom": 0, "magnetic_order": "none"}, "notes_on_the_results": {"notes": ["Charges from +1 to −1 were calculated, in a supercell of 50 atoms whose images lie 11.0 Å apart. There, at one mean-value k-point, away from Γ, VASP relaxed 18 defect structures with PBEsol, and then, with r²SCAN+rVV10, the best at each charge that the defect held. A relaxation stops, often at its first step in the second functional, once it is predicted to gain under 4 meV more in the first or 8 meV in the second, and that gain is counted. One that runs out of steps may have up to 50 meV left. The size correction (after Kumagai and Oba) uses a static permittivity of 14 to 81 by axis. Each of two sites of Se had its own search through the charges. The numbers here are for the site Se2, on which the defect costs least in r²SCAN+rVV10, to within 0.05 eV, at a charge of +1.", "VASP then relaxed the perfect cell and two of the defect's structures in HSE06, on the same lattice but without dispersion forces. The perfect cell's atoms moved by up to 0.04 Å, which gained 0.06 eV, and the defect's structures were given the same moves beforehand. The valence-band top is the perfect cell's highest level, moved by HSE06's own step from its k-point to the true top. The gap of 0.86 eV is HSE06's by our DFT code on r²SCAN's structure, plus the 0.04 eV by which relaxing widened it in the crystal's own cell. Spin–orbit coupling is left out, and may narrow that gap by up to about 1 eV. The step from the perfect cell's highest filled level to the valence-band top is 0.30 eV, by two HSE06 runs in our DFT code: the relaxed perfect supercell at its one k-point, and the crystal's own cell on a k-mesh, with its atoms given that part of the supercell's moves which keeps the crystal's symmetry. Having only one k-point shifts that level, usually downwards through the exact exchange, and counting the step from it cancels that error.", "With r²SCAN+rVV10, VASP also relaxed the states that are stable or nearly so in a larger supercell, of 95 atoms whose images lie 14.3 Å apart, and corrected them likewise. That changed their energies by +0.03 eV at +1. HSE06 wasn't run in that cell, and its energies at those charges are given the same changes.", "As the Fermi level rises through the gap, the defect's charge goes from +1 to 0. (+1/0) is shallow: no deeper state of its electron was found, and a hydrogen-like model with a calculated band mass of 0.17 free-electron masses binds it by under 0.01 eV. No negative state was found to be stable in the gap.", "At a charge of +1, it has 3 Bi at 3.04 Å, where Se had 3 Bi at 2.84 Å.", "In HSE06 some of the charge is in a band at a charge of 0, so that state is left out.", "The defect's own relaxation in HSE06 gained 0.01 eV at +1.", "At a charge of −1 each of the search's usual starting structures that settled in PBEsol, on this site and one other, left the extra electrons in its conduction band, which lies too low, or just below it, in an orbital that reaches far from the defect. In the perfect supercell, the best of nine other k-points puts the lowest empty level 0.31 eV higher than the usual one does. So eight distorted starting structures were relaxed again at that k-point, whose total energies can't be set against the usual one's. None on this site gave a settled structure with those electrons localised below the usual k-point's conduction band. A DX centre isn't ruled out.", "The levels on the other site are only for information, and are from r²SCAN+rVV10's energies in the first supercell, counted from HSE06's valence-band top. On Se1 it costs 0.08 eV more in mid-gap, and has (+1/0) shallow, under 0.01 eV from the conduction-band bottom by a hydrogen-like model.", "These further numbers aren't settled. A state at a charge of 0 isn't counted, since some of the charge is in a band. If it is counted, then by HSE06's own states, at +1 and 0, (+1/0) lies 0.41 eV inside the conduction band. The energy of so spread an electron depends on the cell. At its one k-point, the perfect crystal's lowest empty level lies 0.55 eV above the conduction-band bottom, and the electron gains up to 0.09 eV by exchange with itself."]}, "run_times": {"this_property": ["Our DFT code, r²SCAN single point, 2 runs (5 atoms): 5 s (100 k-points) and 8 s (338 k-points) on 4 vCPUs (AMD EPYC).", "Our DFT code, r²SCAN single point with band energies, 3 runs (5 atoms): from 4 s (121 k-points, bands at 4 k-points) to 13 s (200 k-points, bands at 104 k-points) on 4 vCPUs (AMD EPYC), summing to 25 s.", "Our DFT code, HSE06 single point with band energies (5 atoms, 121 k-points, bands at 4 k-points): 66 s on 16 vCPUs (AMD EPYC).", "Our DFT code, r²SCAN DFPT Γ-point phonons, permittivity and Born charges with their ground state (5 atoms, 338 k-points, further k-points of its own for the field's response): 59 s on 16 vCPUs (AMD EPYC).", "pydefect, finite-size charge corrections, 18 runs: 2 to 4 s each on 4 vCPUs, summing to 42 s.", "Our DFT code, HSE06 single point of the perfect supercell for the step to the valence-band top (50 atoms, 1 k-point): 18 s on 16 vCPUs (Intel Xeon).", "Our DFT code, HSE06 single point with band edges, on the relaxed atoms, for the step to the valence-band top (5 atoms, 147 k-points): 11 s on 16 vCPUs (Intel Xeon).", "Our DFT code, HSE06 single point with band edges for the step to the valence-band top (5 atoms, 147 k-points): 16 s on 16 vCPUs (Intel Xeon).", "Its runs, timed or not, include those on the perfect crystal, and the semilocal search for the defect's structures."]}}